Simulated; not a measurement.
{"formula": "MgAgSb", "space_group": "P4/nmm", "property": "Seebeck coefficient against doping and temperature", "of": {"carriers": "electrons"}, "method": {"name": "Boltzmann equation at a constant relaxation time, on r²SCAN's bands with spin–orbit coupling", "program": "The DFT code and BoltzTraP2 26.3.1", "known_error": "In our tests on six undoped semimetals at 300 K, it had the wrong sign in four, and missed the measured coefficients by 9 to 177 μV/K. In later tests with the DFT code on ScAs and WSi₂, whose bands overlap by over 1 eV, it had the right signs, and missed their small coefficients by up to 7 μV/K. Our only test on a doped crystal whose bands overlap by over 0.1 eV in r²SCAN was Cu₃SbSe₄, which is really a semiconductor, and there it missed measured coefficients by up to 340 μV/K."}, "notes": ["BoltzTraP2 interpolated the bands from 721 k-points that symmetry leaves distinct, and misses further points near the edges by about 3 meV.", "Each mass is that of one parabolic band with as many electrons and the same conductivity or Seebeck coefficient. Those are of the electrons alone, and count the undoped crystal's own among them.", "The values without an axis are for grains of all orientations side by side.", "While one sign of carrier conducts, the coefficient depends on how the relaxation time changes with energy, and not on its length. The second set of values has scattering in proportion to the density of states, which in doped crystals missed measurements by more, nearly always falling short, and sometimes had the wrong sign. Among undoped semimetals it had the measured sign in CoSi, NbP, NbAs, TaAs and ScAs, but on r²SCAN's bands not in Fe₂VAl.", "Doping only moves the Fermi level in the static crystal's bands, which is crude at 10²¹ per cm³. Phonon drag and polarons are left out, and whether the crystal can be so doped or so heated isn't calculated.", "The remaining notes are on the crystal's structure and ground state.", "A real form can lie above another if it is made at high pressure or temperature. DFT can also misrank two forms, as r²SCAN puts rutile above anatase, and hcp Co above bcc."], "caution": "Some of these results are doubtful; see the notes after them.", "structure": {"origin_choice": 2, "cell": {"a": 4.395, "c": 6.895}, "sites": [["Mg", "2c", 0.25, 0.25, 0.3042], ["Ag", "2a", 0.75, 0.25, 0], ["Sb", "2c", 0.25, 0.25, 0.7214]], "relaxed_in": "r²SCAN", "starting_structure": "a calculated one from the Materials Project"}, "values": {"net_doping_per_cm3": [1e+18, 1e+19, 1e+20, 1e+21], "seebeck_coefficient_microvolt_per_K": {"300 K": [7, 7, 7, -9], "600 K": [13, 13, 11, -20], "900 K": [15, 15, 12, -29]}, "seebeck_coefficient_with_scattering_by_density_of_states_microvolt_per_K": {"300 K": [5, 5, 5, -20], "600 K": [5, 5, 5, -24], "900 K": [-1, -1, -2, -26]}, "seebeck_coefficient_by_axis_microvolt_per_K": {"a": {"300 K": [11, 11, 11, -6], "600 K": [20, 20, 19, -15], "900 K": [25, 25, 23, -22]}, "c": {"300 K": [-2, -2, -3, -14], "600 K": [-6, -6, -8, -28], "900 K": [-11, -11, -14, -42]}}, "conductivity_over_relaxation_time_1e18_per_ohm_m_s": {"300 K": [85, 84, 83, 81], "600 K": [86, 86, 84, 86], "900 K": [89, 89, 87, 92]}, "conductivity_over_relaxation_time_by_axis_1e18_per_ohm_m_s": {"a": {"300 K": [91, 91, 88, 77], "600 K": [93, 93, 90, 83], "900 K": [96, 96, 93, 90]}, "c": {"300 K": [71, 71, 72, 87], "600 K": [72, 72, 73, 91], "900 K": [74, 75, 75, 96]}}, "undoped_seebeck_coefficient_microvolt_per_K": {"300 K": 7, "600 K": 13, "900 K": 15}, "undoped_seebeck_coefficient_with_scattering_by_density_of_states_microvolt_per_K": {"300 K": 5, "600 K": 5, "900 K": -1}, "undoped_seebeck_coefficient_by_axis_microvolt_per_K": {"a": {"300 K": 11, "600 K": 20, "900 K": 25}, "c": {"300 K": -2, "600 K": -6, "900 K": -11}}, "undoped_conductivity_over_relaxation_time_1e18_per_ohm_m_s": {"300 K": 85, "600 K": 86, "900 K": 89}, "undoped_conductivity_over_relaxation_time_by_axis_1e18_per_ohm_m_s": {"a": {"300 K": 91, "600 K": 93, "900 K": 96}, "c": {"300 K": 71, "600 K": 72, "900 K": 74}}, "undoped_carriers_of_each_sign_per_cm3": {"300 K": 4.5e+20, "600 K": 4.7e+20, "900 K": 5.1e+20}, "fermi_level_above_the_conduction_band_bottom_eV": {"300 K": [0.4, 0.41, 0.43, 0.63], "600 K": [0.41, 0.41, 0.43, 0.63], "900 K": [0.41, 0.41, 0.43, 0.63]}, "conductivity_mass_in_electron_masses": {"300 K": [0.36, 0.36, 0.36, 0.39], "600 K": [0.36, 0.36, 0.37, 0.39], "900 K": [0.37, 0.37, 0.37, 0.39]}, "seebeck_mass_in_electron_masses": {"300 K": [0.54, 0.54, 0.56, 0.74], "600 K": [0.57, 0.57, 0.58, 0.75], "900 K": [0.6, 0.61, 0.62, 0.78]}, "highest_power_factor_over_relaxation_time_1e10_W_per_m_K2_s": {"300 K": 0.64, "600 K": 3.3, "900 K": 7.8}, "doping_at_that_power_factor_per_cm3": {"300 K": 1e+21, "600 K": 1e+21, "900 K": 1e+21}, "seebeck_coefficient_at_that_power_factor_microvolt_per_K": {"300 K": -9, "600 K": -20, "900 K": -29}, "overlap_of_these_bands_eV": 0.66}, "ground_state": {"method": "r²SCAN", "program": "dft", "energy_above_hull_meV_per_atom": 46, "magnetic_order": "none"}, "notes_on_the_results": {"notes": ["The undoped crystal's own electrons and holes change the coefficient by 10 μV/K or more up to 10²¹ per cm³ at 300 K, up to 10²¹ at 600 K and up to 10²¹ at 900 K, and the second set's often at heavier doping and lower temperature too. Those values, of which some even have their sign reversed, hang on the overlap, and on giving electrons and holes the same relaxation time. r²SCAN can close a real gap. HSE06 gives these bands no gap.", "The bands have an overlap of 0.66 eV, against an overlap of 0.68 eV without spin–orbit coupling. A narrow gap or an overlap can change much with the method, and these results with it.", "Within 0.3 eV of their bottom, the conduction bands have minima at M (one valley, shared by 2 bands). Valleys with a barrier of under 15 meV between them count as one.", "If the real crystal has a gap, even HSE06 may leave it too narrow or closed, since the structure was relaxed without one, which can move the bonds that set it.", "The undoped values hang on the overlap, and the coefficient above all on the assumption that electrons and holes have the same relaxation time. At 900 K the two sets disagree even in its sign, so the bands alone don't settle it.", "The highest power factor is sought among the dopings of 10¹⁷ to 10²¹ per cm³ that give the coefficient the carriers' own sign, and leave the Fermi level within 0.5 eV of the overlap. At 300, 600 and 900 K it is still rising at one of those limits. At 300, 600 and 900 K its coefficient is under 100 μV/K in size, so the carriers' own conduction of heat would leave a poor thermoelectric.", "The remaining notes are on the crystal's structure and ground state.", "Another structure of this formula, one from the Materials Project in space group F-43m, lies 26 meV per atom below the crystal.", "Another structure of this formula, a measured one (COD 1543081) in space group I-4c2, lies 23 meV per atom below the crystal."]}, "run_times": {"this_property": ["r²SCAN+SOC single point with band energies, 4 runs (6 atoms, 384 k-points): from 12 s (bands at 40 k-points) to 29 s (bands at 253 k-points) on 16 vCPUs (AMD EPYC), summing to 90 s.", "BoltzTraP2, band interpolation and Boltzmann transport (6 atoms, 8 bands, 721 irreducible k-points): 24 s on 4 vCPUs (AMD EPYC).", "BoltzTraP2, band interpolation and search for valleys (6 atoms, 8 bands, 721 irreducible k-points): 21 s on 4 vCPUs (AMD EPYC).", "Together these used 27 vCPU-minutes."]}}